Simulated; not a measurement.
{"material": "amorphous Ge₁₀As₅Te₈₅", "nominal_atomic_percent": {"As": 5.0, "Ge": 10.0, "Te": 85.0}, "how_its_cells_were_made": "A learned potential (a NEP) cooled 6 melts of about 100 atoms (starting temperature 1200 K) at 0.7 K/ps, under 0.3 GPa, and another, PET-MAD, annealed them. VASP, in r²SCAN+rVV10 without spin, then relaxed each glass's atoms and volume at 0 K. The melts were cooled under a load, which was chosen to bring six trial glasses near their measured densities. So fast a quench leaves more disorder than a real glass has, and the composition may really crystallise or unmix.", "cell": "Number 2 of 6. One cell's values scatter about the glass's.", "atoms_in_the_cell": {"As": 6, "Ge": 10, "Te": 86}, "structure": {"method": "A learned potential's quench, last relaxed in r²SCAN+rVV10 by our DFT code.", "cubic_cell_side_angstrom": 15.405, "positions_angstrom": {"As": [[13.87, 5.62, 3.4], [9.1, 14.15, 1.65], [8.11, 4.94, 12.38], [11.78, 11.49, 11.32], [2.37, 0.49, 9.87], [4.28, 6.94, 6.26]], "Ge": [[10.41, 11.59, 13.41], [9.67, 14.87, 11.49], [0.07, 2.72, 1.36], [12.16, 4.24, 6.27], [7.72, 1.13, 6.91], [4.03, 8.18, 8.45], [5.06, 2.92, 9.51], [12.73, 14.7, 14.56], [5.82, 7.86, 14.69], [1.01, 6.78, 8.5]], "Te": [[5.96, 10.22, 4.92], [9.89, 5.43, 3.28], [15.25, 0.88, 10.46], [9.21, 10.77, 4.9], [3.56, 6.81, 13.9], [13.87, 10.52, 2.78], [2.87, 10.51, 8.06], [9.99, 4.38, 7.68], [3.6, 3.74, 2.94], [0.2, 7.42, 2.47], [0.37, 0.12, 1.68], [15.34, 14.91, 14.36], [2.63, 2.76, 8.62], [1.54, 12.09, 0.77], [10.56, 2.8, 13.15], [9.81, 13.89, 9.05], [11.62, 3.34, 3.87], [11.53, 7.62, 2.65], [6.42, 4.95, 8.59], [13.17, 13.63, 9.02], [10.52, 5.71, 11.63], [6.45, 10.02, 13.31], [7.35, 12.18, 1.5], [2.81, 6.9, 10.36], [12.78, 13.06, 6.32], [6.43, 1.19, 15.38], [5.02, 8.48, 1.78], [8.5, 13.41, 13.27], [11.85, 0.87, 1.04], [12.0, 12.31, 15.37], [14.69, 6.38, 0.08], [5.87, 11.27, 7.58], [4.32, 12.61, 10.51], [0.08, 5.26, 12.01], [12.62, 9.03, 11.56], [1.99, 5.71, 6.3], [9.25, 3.32, 0.07], [0.51, 12.93, 8.96], [12.54, 10.29, 6.68], [4.7, 3.5, 12.07], [3.83, 0.28, 0.62], [0.28, 9.32, 8.4], [9.2, 10.22, 2.02], [8.51, 1.82, 11.46], [8.02, 6.09, 14.77], [0.29, 3.6, 3.83], [15.27, 9.76, 12.31], [0.8, 13.27, 5.88], [3.21, 1.08, 12.41], [8.36, 8.29, 6.04], [5.37, 14.51, 12.25], [2.5, 9.16, 15.01], [3.66, 10.66, 12.56], [10.21, 1.47, 7.5], [9.65, 7.98, 10.23], [12.21, 15.28, 12.06], [4.38, 2.0, 5.01], [7.44, 14.4, 5.55], [6.74, 6.63, 2.95], [6.71, 3.36, 5.86], [3.52, 13.81, 6.35], [10.13, 13.81, 4.06], [6.16, 6.24, 11.19], [3.43, 8.91, 4.73], [2.96, 11.92, 3.08], [13.07, 3.32, 0.43], [3.67, 13.12, 14.55], [4.0, 14.57, 3.58], [1.78, 3.95, 15.25], [14.35, 5.46, 9.51], [0.23, 2.49, 12.75], [12.14, 7.71, 15.37], [9.65, 11.15, 9.83], [14.95, 9.82, 5.4], [12.96, 13.13, 3.1], [6.34, 0.63, 9.16], [13.46, 6.49, 5.86], [0.07, 12.42, 11.84], [6.34, 9.07, 9.24], [13.27, 0.75, 5.45], [13.77, 2.57, 7.49], [10.54, 7.44, 7.59], [7.5, 0.65, 2.48], [5.98, 4.3, 1.61], [9.33, 9.35, 14.21], [0.6, 0.55, 4.96]]}}, "density": {"method": "The volume that VASP's r²SCAN+rVV10 gave after the learned potential's quench.", "known_error": "It was about 4% under the measured density in 32 chalcogenide glasses and films.", "g_per_cm3": 5.52}, "thermal_conductivity": {"method": "Calculated by the harmonic theory of Allen and Feldman, in r²SCAN+rVV10 without spin, by our plane-wave PAW DFT code. That relaxed the cell's atoms again at its volume, to 0.003 eV/Å, and found its force constants by perturbation theory, at 300 eV and Γ. They were interpolated to 4×4×4 wavevectors. The long-ranged forces of the Born charges are left out in this cell, where the filled and empty levels at that k-point, which may be a defect's, lie within 0.5 eV, and the levels there are smeared by 0.05 eV. A mode's diffusivity sums its couplings to the others by the heat flux, and we gave that sum's delta function a Gaussian's standard deviation of 0.25 meV, which is four spacings of the lower half of the modes. The modes have Bose–Einstein statistics, and the structure is frozen at every temperature. Anharmonicity, the long free paths of sound waves, any electrons' heat and a film's interfaces are left out.", "known_error": "It usually reads low, and it failed its check on changes. For about 35 chalcogenide glasses and films at room temperature, it gave a median of about 0.75 of the measured value, and 0.6 to 1.15 for eight in ten. Most bulk selenides read about 0.7, as did Ge₂Sb₂Te₅, the best-measured film, while one laboratory's films and two Te-rich glasses mostly read high. It followed the changes among bulk Ge–Ga–Se glasses, but among like tellurides it did worse than assuming none. Other temperatures are unchecked, and many such glasses soften or crystallise below 600 K.", "at_300_k_w_per_m_k": 0.127, "along_x_y_and_z_at_300_k_w_per_m_k": [0.113, 0.139, 0.128], "by_temperature_w_per_m_k": {"100 K": 0.121, "150 K": 0.124, "200 K": 0.126, "250 K": 0.126, "300 K": 0.127, "400 K": 0.127, "500 K": 0.127, "600 K": 0.127}}, "run_times": ["r²SCAN+rVV10 relaxation, perturbation theory and Allen–Feldman sums in our DFT code (102 atoms): 3,291 s on 16 vCPUs (AMD EPYC)."]}